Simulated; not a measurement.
{"formula": "Zr3Al3C5", "space_group": "P6_3/mmc", "property": "dilute substitutional solute", "of": {"solute": "Cu"}, "method": {"name": "r²SCAN supercell, relaxed in a fixed cell and corrected for its strain", "program": "dft", "known_error": "In pure non-magnetic metals, plain r²SCAN missed 22 measured heats of solution by 0.13 eV on average and up to 0.5, 32 changes of volume by 0.6 Å³ and up to 3.8, with transition metals' the worst, and 18 bindings with a vacancy by 0.07 eV and up to 0.2, and all three heats at saturation were 0.3 to 0.7 eV too high; no compound was checked."}, "notes": ["One atom of Cu took the place of one of Al or Zr or C in a supercell of 154 atoms that repeats every 8.9 Å, and the atoms were relaxed in the fixed cell. Each of seven unlike sites was calculated.", "An element's sites are numbered in the order in which the structure lists them."], "values": {"replaces": "Al", "site": ["Al", "4f", "1/3", "2/3", 0.1774], "heat_of_solution_from_its_element_eV": 1.38, "chemical_potential_of_the_replaced_atom_for_that_heat_from_its_element_eV": -0.5, "heat_of_solution_at_saturation_eV": 1.49, "change_of_volume_Å3_per_solute_atom": -0.9}, "structure": {"cell": {"a": 3.348, "c": 27.638}, "sites": [["Zr", "2a", 0, 0, 0], ["Zr", "4f", "1/3", "2/3", 0.5955], ["Al", "2b", 0, 0, 0.25], ["Al", "4f", "1/3", "2/3", 0.1774], ["C", "2c", "1/3", "2/3", 0.25], ["C", "4e", 0, 0, 0.1525], ["C", "4f", "1/3", "2/3", 0.0502]], "relaxed_in": "r²SCAN", "starting_structure": "a calculated one from the Materials Project"}, "ground_state": {"method": "r²SCAN", "program": "dft", "energy_above_hull_meV_per_atom": 0, "magnetic_order": "none"}, "notes_on_the_results": {"notes": ["Its heat of solution on Al2 is 1.38 eV, counted from fcc Cu (space group Fm-3m). That is for the growth of the host that favours the solute most, with a chemical potential, counted from the element at 0 K, of −0.50 eV for Al, in equilibrium with elemental C and solid Zr₄Al₃C₆ from the Materials Project. The heat would be 2.54 eV on Al1, 2.91 eV on Zr2, 2.92 eV on C2, 3.11 eV on C3, 4.42 eV on Zr1 and 5.21 eV on C1, in the growth that favours each. So those differences needn't be site preferences. The Cu prefers the site of Al2 to that of Zr2 by 1.60 eV where the host is grown poorest in Al, the site of Al2 to that of Zr2 by 1.46 eV where it is poorest in Zr, and the site of Al2 to that of C2 by 1.22 eV where it is poorest in C. At saturation the heat on Al2 is 1.49 eV, with chemical potentials, counted from the elements at 0 K, of −0.11 eV for Cu and −0.50 eV for Al, in equilibrium with elemental C, solid Zr₄Al₃C₆ from the Materials Project and solid Cu₉Al₄ from the Materials Project. The higher the heat at saturation, the less dissolves.", "With the Cu on Al2, relaxing moves the nearest atoms: 4 C by 0.09 Å outwards on average. The Cu ends 0.10 Å off the site, and as nearest neighbours has 4 C at 2.12 to 2.17 Å. By the cell's stress and the host's bulk modulus, each atom of Cu would shrink the crystal by 0.9 Å³, or 8% of a mean atom's volume. The Cu has next to no moment.", "On Al1 the Cu would change the volume by +0.5 Å³, and has 3 C at 2.01 Å. On Zr2 it would change the volume by −0.6 Å³, ends 0.63 Å off the site, and has 3 C at 2.09 Å. On C2 it would change the volume by +10.7 Å³, and has 4 Al at 2.30 to 2.50 Å and 3 Zr at 2.58 Å. On C3 it would change the volume by +9.4 Å³, and has 6 Zr at 2.49 to 2.53 Å.", "No site between the atoms was calculated. Each cell was relaxed again after the Cu had been pushed 0.3 Å off its place, so that no symmetry could hold it. That lowered the cell's energy by 0.25 eV for the lone Cu on Zr1 and 0.88 eV for the lone Cu on C1, and the results above are for those forms. A lower form may still have been missed. Zero-point motion and the entropy of vibrations are left out."]}, "run_times": {"this_property": ["Choice of a supercell, 2 runs: 1 to 2 s each on 16 vCPUs (AMD EPYC).", "r²SCAN single point (22 atoms, 1,029 k-points): 69 s on 16 vCPUs (AMD EPYC).", "r²SCAN single point, 26 runs: from 45 s (154 atoms, 9 k-points, spin-polarised) to 13 min (154 atoms, 147 k-points) on 16 vCPUs (AMD EPYC), summing to 2.0 h.", "r²SCAN single point (154 atoms, 147 k-points): 8.3 min on 32 vCPUs (AMD EPYC).", "r²SCAN relaxation in a fixed cell, 25 runs (154 atoms, 9 k-points): from 34 s (5 steps) to 9.5 min (spin-polarised, 14 steps) on 16 vCPUs (AMD EPYC), summing to 50 min.", "Together these used 50 vCPU-hours.", "Its runs, timed or not, include those on the perfect crystal, but not any shared ones behind its elements' energies and its competing phases."]}}